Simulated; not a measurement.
{"formula": "Au5As", "space_group": "P4/mmm", "property": "Mössbauer parameters", "of": {"nucleus": "197Au"}, "method": {"name": "r²SCAN", "program": "dft", "known_error": "Those of linear gold(I) were 11 to 38% too small, and those of square-planar gold(III) up to 1.9 mm/s off, most of all where the measured one is near zero."}, "notes": ["Spin–orbit coupling is left out, which can move the gradients at and beside Au. In our tests it moved some heavy elements' by next to nothing, and Bi's in Bi₂Se₃ by over half."], "caution": "Some of these results are doubtful; see the notes after them.", "structure": {"cell": {"a": 2.868, "c": 13.038}, "sites": [["Au", "1a", 0, 0, 0], ["Au", "2g", 0, 0, 0.3274], ["Au", "2h", 0.5, 0.5, 0.1627], ["As", "1d", 0.5, 0.5, 0.5]], "relaxed_in": "r²SCAN", "starting_structure": "a calculated one from the Alexandria database"}, "values": {"sites": {"Au1": {"isomer_shift_mm_per_s": null, "quadrupole_splitting_mm_per_s": null}, "Au2": {"isomer_shift_mm_per_s": null, "quadrupole_splitting_mm_per_s": 0.32, "Vzz_1e21_V_per_m2": 3.02, "asymmetry": 0, "Vzz_axis": "along c"}, "Au3": {"isomer_shift_mm_per_s": null, "quadrupole_splitting_mm_per_s": 0.04, "Vzz_1e21_V_per_m2": 0.35, "asymmetry": 0, "Vzz_axis": "along c"}}}, "ground_state": {"method": "r²SCAN", "program": "dft", "energy_above_hull_meV_per_atom": 136, "magnetic_order": "none"}, "notes_on_the_results": {"notes": ["The parameters are for atoms at rest. Velocities are for the γ ray of 77.3 keV. The splitting has the sign of eQVzz, for the ground level's tabulated quadrupole moment Q of +547 mb (Stone, IAEA, INDC(NDS)-0833, 2021). A site's number counts its element's sites in the structure's order.", "At Au1 the isomer shift comes out as −0.86 mm/s.", "At Au1 the calculation gives a quadrupole splitting of −0.01 mm/s, from Vzz = −0.050 along c and η = 0 (a coarser mesh of k-points changes it by 0.02 mm/s), with Vzz in 10²¹ V/m². The mesh changes the quadrupole splitting by more than its size, so it isn't given as a value.", "At Au2 the isomer shift comes out as −0.48 mm/s.", "At Au3 the isomer shift comes out as −0.98 mm/s.", "At Au3, a coarser mesh of k-points changes the quadrupole splitting by 0.01 mm/s.", "By Löwdin's projections in the DFT code, Au1's d orbitals hold 9.78 electrons, and dxy + dx²−y² − (dxz + dyz)/2 − dz² is 0.00, with z along the axis of Vzz; Au2's d orbitals hold 9.74 electrons, and dxy + dx²−y² − (dxz + dyz)/2 − dz² is 0.00, with z along the axis of Vzz; Au3's d orbitals hold 9.78 electrons, and dxy + dx²−y² − (dxz + dyz)/2 − dz² is 0.00, with z along the axis of Vzz. These counts move charge from anions to cations, so they compare only between sites with like neighbours, and to about 0.03 electron. A positive imbalance makes Vzz more positive, but uneven p orbitals, which aren't counted, often outweigh it.", "The isomer shift is against a source in Pt, from the density at the nucleus by a straight line that is fitted to the measured shifts of 12 sites. It misses those by nearly a fifth of their range, so the shift isn't given as a value."]}, "run_times": {"this_property": ["r²SCAN single point with electric field gradients (6 atoms, 3,600 k-points): 34 s on 4 vCPUs (Intel Xeon).", "r²SCAN single point with electric field gradients on a coarser k-mesh as a check (6 atoms, 1,734 k-points): 33 s on 4 vCPUs (Intel Xeon).", "r²SCAN single point (6 atoms, 864 k-points): 11 s on 4 vCPUs (AMD EPYC).", "Together these used 5.2 vCPU-minutes."]}}